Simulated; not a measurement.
{"formula": "La2Ni3P", "space_group": "Fmmm", "property": "Bader charges", "method": {"name": "r²SCAN, with Bader's analysis of the density", "program": "our DFT code", "known_error": "In our tests on over 100 crystals, our DFT code's and VASP's mean charges of an element differed by 0.01 e in the median, and by about 0.3 e at most, in perchlorates, where our DFT code's match a calculation with all the electrons."}, "notes": ["A Bader charge is not an oxidation state: in a salt it's usually smaller, and in an alloy it also counts how the atoms share the space.", "Our own script averages the atoms' charges, and gives any maximum of the density on a bond between two like atoms of a non-metal or metalloid to those atoms.", "Electrons between the atoms, as in an electride, count as an atom's unless the density has a maximum there."], "structure": {"cell": {"a": 8.164, "b": 8.067, "c": 13.979}, "sites": [["La", "8f", 0.25, 0.25, 0.25], ["La", "8g", 0.2421, 0, 0], ["Ni", "8i", 0, 0, 0.1719], ["Ni", "16m", 0, 0.2425, 0.4145], ["P", "8i", 0, 0, 0.3335]], "relaxed_in": "r²SCAN", "starting_structure": "a calculated one from the Alexandria database"}, "values": {"mean_charges_e": {"La": 1.48, "Ni": -0.61, "P": -1.14}, "mean_basin_volumes_Å3": {"La": 21.3, "Ni": 17.2, "P": 20.8}}, "ground_state": {"method": "r²SCAN", "program": "our DFT code", "energy_above_hull_meV_per_atom": 76, "magnetic_order": "none"}, "run_times": {"this_property": ["Our DFT code, r²SCAN single point with Bader charges (12 atoms, 400 k-points): 13 s on 16 vCPUs (AMD EPYC)."]}}